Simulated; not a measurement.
{"formula": "Sb3AsS6", "space_group": "Cmc2_1", "property": "electric field gradients and quadrupole couplings", "method": {"name": "r²SCAN+rVV10", "program": "dft", "known_error": "In our tests on 74 crystals, 83 quadrupole couplings of various elements lay typically 10% from the measured ones, and within 25% four times in five, though small ones can be far off."}, "notes": ["The gradients are for atoms at rest. Vzz is the tensor's principal value of largest size. A coupling is the size of eQVzz/h, for the isotope's tabulated quadrupole moment Q (Stone, IAEA, INDC(NDS)-0833, 2021). A site's number counts its element's sites in the structure's order.", "Spin–orbit coupling is left out, which can move the gradients at and beside Sb. In our tests it moved some heavy elements' by next to nothing, and Bi's in Bi₂Se₃ by over half.", "The remaining notes are on the crystal's structure and ground state.", "The gap in r²SCAN+rVV10 is typically 20 to 30% too narrow, by our tests."], "caution": "The crystal's structure or ground state is in some doubt; see the notes after the results.", "structure": {"cell": {"a": 10.45, "b": 15.54, "c": 6.658}, "sites": [["Sb", "4a", 0, 0.1093, 0], ["Sb", "8b", 0.1907, 0.3799, 0.103], ["As", "4a", 0, 0.3273, 0.529], ["S", "4a", 0, 0.2544, 0.8337], ["S", "4a", 0, 0.4619, 0.2236], ["S", "8b", 0.1625, 0.2635, 0.3622], ["S", "8b", 0.17, 0.029, 0.8213]], "relaxed_in": "r²SCAN+rVV10", "starting_structure": "a calculated one from the Alexandria database"}, "values": {"sites": {"Sb1": {"Vzz_1e21_V_per_m2": -18.1, "asymmetry": 0.15, "isotope": "121Sb", "quadrupole_coupling_size_MHz": 238, "highest_NQR_line_MHz": 71.0}, "Sb2": {"Vzz_1e21_V_per_m2": -19.1, "asymmetry": 0.26, "isotope": "121Sb", "quadrupole_coupling_size_MHz": 251, "highest_NQR_line_MHz": 74.4}, "As": {"Vzz_1e21_V_per_m2": -14.9, "asymmetry": 0.43, "Vzz_axis": "at 52° to its shortest bond (to S)", "isotope": "75As", "quadrupole_coupling_size_MHz": 112, "highest_NQR_line_MHz": 57.8}, "S1": {"Vzz_1e21_V_per_m2": 16.5, "asymmetry": 0.75, "isotope": "33S", "quadrupole_coupling_size_MHz": 27.6, "highest_NQR_line_MHz": 15.1}, "S2": {"Vzz_1e21_V_per_m2": -12.3, "asymmetry": 0.62, "isotope": "33S", "quadrupole_coupling_size_MHz": 20.6, "highest_NQR_line_MHz": 10.9}, "S3": {"Vzz_1e21_V_per_m2": -17.4, "asymmetry": 0.38, "isotope": "33S", "quadrupole_coupling_size_MHz": 29.1, "highest_NQR_line_MHz": 14.9}, "S4": {"Vzz_1e21_V_per_m2": -14.0, "asymmetry": 0.74, "isotope": "33S", "quadrupole_coupling_size_MHz": 23.5, "highest_NQR_line_MHz": 12.8}}}, "ground_state": {"method": "r²SCAN+rVV10", "program": "dft", "energy_above_hull_meV_per_atom": 102, "magnetic_order": "none"}, "notes_on_the_results": {"notes": ["By Löwdin's projections, As's p orbital along the axis of Vzz holds 1.05 electrons, and the two across it 0.82 each on average. These counts move charge from anions to cations, so they compare only between sites with like neighbours, and to about 0.03 electron. In our tests such counts followed large changes of a gradient, but not always those of about 10%.", "The remaining notes are on the crystal's structure and ground state.", "The crystal's relaxation moved far from the starting structure.", "Another structure of this formula, one from the Materials Project in space group Pmc2_1, whose strongest bonds, judged by their lengths, form chains, lies 82 meV per atom below the crystal."]}, "run_times": {"this_property": ["r²SCAN+rVV10 single point with electric field gradients (20 atoms, 72 k-points): 17 s on 16 vCPUs (AMD EPYC).", "r²SCAN+rVV10 single point (20 atoms, 72 k-points): 22 s on 16 vCPUs (AMD EPYC).", "Together these used 10 vCPU-minutes."]}}